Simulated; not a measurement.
{"formula": "LaTmS3", "space_group": "P2_1/m", "property": "effective masses", "method": {"name": "r²SCAN without spin–orbit coupling or phonons, as the bare bands' conductivity masses, averaged over each edge's carriers at 300 K", "program": "Our DFT code and BoltzTraP2 26.3.1", "known_error": "We have no test with 4f electrons in the core, and in our tests against HSE06 with spin–orbit coupling, r²SCAN's mean masses were 8% off for the electrons of 12 semiconductors and 13% off for the holes of nine, which were mostly too light."}, "notes": ["A carrier's mass is the harmonic mean over directions.", "The distance to the next band is the least at one k-point, among the states within 0.1 eV of the edge.", "Real 4f levels, which are left out, can lie within the gap, and then take the place of a band edge.", "The remaining notes are on the crystal's structure and ground state.", "A real form can lie above another if it is made at high pressure or temperature. DFT can also misrank two forms, as r²SCAN puts rutile above anatase, and hcp Co above bcc.", "Tm is calculated as trivalent, with its 4f electrons held in the core, so their moment and levels are left out. Its PAW file is pslibrary's, regenerated with an added f projector that was set by agreement with VASP.", "Tm's empty 4f level may really lie below the conduction band, and narrow the gap."], "structure": {"cell": {"a": 11.059, "b": 3.995, "c": 21.567, "beta": 101.27}, "sites": [["La", "2e", 0.0912, 0.25, 0.3656], ["La", "2e", 0.2, 0.25, 0.0359], ["La", "2e", 0.3098, 0.25, 0.2339], ["La", "2e", 0.699, 0.25, 0.2654], ["Tm", "2e", 0.028, 0.25, 0.8497], ["Tm", "2e", 0.1828, 0.25, 0.5465], ["Tm", "2e", 0.4472, 0.25, 0.9168], ["Tm", "2e", 0.5219, 0.25, 0.5867], ["S", "2e", 0.0349, 0.25, 0.2296], ["S", "2e", 0.1253, 0.25, 0.6618], ["S", "2e", 0.2535, 0.25, 0.8262], ["S", "2e", 0.3659, 0.25, 0.4648], ["S", "2e", 0.4564, 0.25, 0.1342], ["S", "2e", 0.4922, 0.25, 0.7192], ["S", "2e", 0.6414, 0.25, 0.0138], ["S", "2e", 0.6566, 0.25, 0.4022], ["S", "2e", 0.7463, 0.25, 0.6716], ["S", "2e", 0.7954, 0.25, 0.8648], ["S", "2e", 0.9127, 0.25, 0.534], ["S", "2e", 0.9424, 0.25, 0.058]], "relaxed_in": "r²SCAN", "starting_structure": "a calculated one from the Materials Project"}, "values": {"electron_mass_mₑ": 0.5, "electron_masses_by_direction_mₑ": {"along b": 0.38, "at 5° from c": 0.56, "at 5° from the normal to the bc plane": 0.61}, "electron_density_of_states_mass_mₑ": 0.49, "effective_density_of_conduction_states_at_300_K_per_cm3": 8.5e+18, "conduction_bottom_at": "Γ", "distance_to_the_next_conduction_band_eV": 0.17, "hole_mass_mₑ": 0.79, "hole_masses_by_direction_mₑ": {"at 17° from the normal to the bc plane": 0.44, "along b": 1.1, "at 17° from c": 1.6}, "hole_density_of_states_mass_mₑ": 0.78, "effective_density_of_valence_states_at_300_K_per_cm3": 1.7e+19, "valence_top_at": "Γ", "distance_to_the_next_valence_band_eV": 0.05}, "ground_state": {"method": "r²SCAN", "program": "our DFT code", "energy_above_hull_meV_per_atom": 6, "magnetic_order_without_4f_moments": "none"}, "notes_on_the_results": {"notes": ["The remaining notes are on the crystal's structure and ground state.", "The crystal lies 6 meV per atom above another structure of this formula, a measured one (COD 4001294) in space group Pnma.", "At its size, the gap in r²SCAN is typically 20 to 40% too narrow, by our tests, and can be under half the real one."]}, "run_times": {"this_property": ["Our DFT code, r²SCAN single point with band energies, 6 runs (40 atoms, 10 k-points): from 27 s (bands at 25 k-points) to 4.5 min (bands at 320 k-points) on 16 vCPUs (AMD EPYC), summing to 11 min.", "BoltzTraP2, band interpolation and Boltzmann transport (40 atoms, 7 bands, 277 irreducible k-points): 9 s on 4 vCPUs (AMD EPYC).", "Together these used 3.0 vCPU-hours."]}}